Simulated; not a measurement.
{"formula": "EuPt2InSi", "space_group": "P4/nmm", "property": "orbital make-up of the electronic states", "method": {"name": "r²SCAN, with Löwdin's projections of the states", "program": "our DFT code", "known_error": "In our tests on 61 crystals, our DFT code and VASP agreed within 0.05 eV on a centre and 1 point on a share nine times in ten, but another choice of orbitals often changes a share by 10 to 60% of itself, and typically moves a centre by 0.1 eV, or by 0.3 for an early metal's d and 0.7 for a metal's p."}, "notes": ["Our DFT code projects the states on free atoms' orbitals, made orthogonal by Löwdin's method, and our own script averages over energy, so counts and shares are approximate.", "A shell's centre is the mean energy of the middle 80% of its filled states, over all its element's atoms, and its marks are the means around their 10% and 90% points. Its count includes its share of the bonds, so a formally empty shell has one too.", "Energies are from the Fermi level, and states are counted down to −12 eV, or −17 for Eu 5d, In 5s, In 5p and Si 3p. A shell may have gaps between its marks, so its centre is a mean and needn't be a level. Weight in a distant band can pull a mark far out, and the centre too.", "Densities of states are of both spins, and are converged to about 5%, except beside narrow peaks and in dips. Those at the Fermi level are averaged over about 0.1 eV, so beside a steep edge they take in its tail.", "The rest of the states lies in shells that aren't named, such as most elements' outer s, or in no orbital, as between the atoms. Most metals' empty p shells aren't projected on, so their neighbours' counts and shares take in part of that weight.", "The d shell of Eu is wide enough to take in part of the neighbours' states, so its weight in the filled states and at the Fermi level can be too high.", "These states are calculated without spin–orbit coupling, which would split Eu 4f, In 5p and Pt 5d.", "The remaining notes are on the crystal's structure and ground state.", "r²SCAN puts Eu's filled 4f levels too high, which narrows the gap of a compound of divalent Eu or closes it, and its volume can be 5% too small.", "r²SCAN can choose the wrong magnetic order in a metal."], "structure": {"origin_choice": 2, "cell": {"a": 4.316, "c": 10.693}, "sites": [["Eu", "2c", 0.25, 0.25, 0.2353], ["Pt", "2a", 0.75, 0.25, 0], ["Pt", "2c", 0.25, 0.25, 0.6665], ["In", "2b", 0.75, 0.25, 0.5], ["Si", "2c", 0.25, 0.25, 0.8866]], "relaxed_in": "r²SCAN", "starting_structure": "a calculated one from the Open Quantum Materials Database"}, "values": {"filled_shells": {"Eu 5d": {"electrons_per_atom": 1.7, "centre_eV": -3.45, "lower_mark_eV": -8.4, "upper_mark_eV": -0.3}, "Eu 4f": {"electrons_per_atom": 6.8, "centre_eV": -0.35, "lower_mark_eV": -0.5, "upper_mark_eV": -0.2}, "Pt 5d": {"electrons_per_atom": 9.0, "centre_eV": -3.79, "lower_mark_eV": -5.7, "upper_mark_eV": -2.1}, "In 5s": {"electrons_per_atom": 1.1, "centre_eV": -6.01, "lower_mark_eV": -8.9, "upper_mark_eV": -1.4}, "In 5p": {"electrons_per_atom": 2.1, "centre_eV": -3.45, "lower_mark_eV": -7.5, "upper_mark_eV": -0.4}, "Si 3p": {"electrons_per_atom": 2.7, "centre_eV": -4.24, "lower_mark_eV": -6.5, "upper_mark_eV": -0.7}}, "states_at_the_fermi_level_per_eV_per_atom": 0.73, "mean_states_per_eV_per_atom_in_ranges_from_the_fermi_level": {"−1.5 to 0 eV": 1.32, "−0.3 to 0 eV": 1.85, "0 to 0.3 eV": 0.62, "0 to 1.5 eV": 0.44}, "shares_at_the_fermi_level_percent": {"Eu 4f": 29, "Pt 5d": 18, "In 5p": 16, "Eu 5d": 16, "Si 3p": 12, "In 5s": 2, "the rest": 8}, "states_at_the_fermi_level_per_eV_per_atom_of_its_element": {"Eu 5d": 0.57, "Eu 4f": 1.07, "Pt 5d": 0.32, "In 5s": 0.065, "In 5p": 0.57, "Si 3p": 0.43}}, "ground_state": {"method": "r²SCAN", "program": "our DFT code", "energy_above_hull_meV_per_atom": 0, "magnetic_order": "antiferromagnetic"}, "notes_on_the_results": {"notes": ["Within 1.5 eV of the Fermi level the density of states, per eV and atom and averaged over about 0.1 eV, is highest (5.14) at −0.35 eV. It stays above half of that from −0.47 to −0.23 eV. Within 1.5 eV of the Fermi level it is lowest (0.23) at the lower end of that range.", "The remaining notes are on the crystal's structure and ground state.", "Spin–orbit coupling takes the ground state's density of states at the Fermi level from 0.73 to 0.88 per eV per atom."]}, "run_times": {"this_property": ["Our DFT code, r²SCAN single point with density of states (20 atoms, 144 k-points, 726-point k-mesh for the density of states, spin-polarised): 4.7 min on 16 vCPUs (Intel Xeon)."]}}